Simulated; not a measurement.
{"title": "Selective deposition: a molecule's loss from a full layer of tBuCOOH [pivalic acid] on amorphous SiO₂ with 4.1 OH per nm², by H₂ [hydrogen]", "notation": "A star marks what is bound to the surface. Where an atom or a bond is called the face's, it may be the layer's.", "scope": "Only a few sorts of loss were searched, and “the by-product” is whatever leaves the layer. No other isomer of what leaves was searched.", "series": [{"series": "Selective deposition: a molecule's loss from a layer of tBuCOOH [pivalic acid] on each surface, by H₂ [hydrogen]", "what_changes": "the surface"}, {"series": "Selective deposition: a molecule's loss from a layer of each inhibitor on amorphous SiO₂ with 4.1 OH per nm², by H₂ [hydrogen]", "what_changes": "the inhibitor"}, {"series": "Selective deposition: a molecule's loss from a layer of tBuCOOH [pivalic acid] on amorphous SiO₂ with 4.1 OH per nm², by each co-reactant", "what_changes": "the co-reactant"}], "method": {"slab": "The slab was cut from a glass that the learned potential PET-MAD-S 1.6 quenched from the melt, and that r²SCAN+rVV10 relaxed to zero stress. Its lower part is held, and the cut bonds there are capped with H or OH. That potential chose which silanols to condense, and annealed the top, and r²SCAN+rVV10 then chose among several forms. It carries a layer of C₅H₉O₂ from tBuCOOH, held by O–Si bonds, in place of some of the face's OH (tBuCOOH + OH* → C₅H₉O₂* + H₂O), with 4 in the cell, or 2.8 per nm². Learned potentials proposed that packing, and it's full by our own criterion. For each sort of loss up to three molecules were tried, from the half that the potential finds better held (or the nearest pairs, for a disulfide), and the easiest is given. A weaker one may go sooner, and the last ones later. For this record DFT relaxed all but the 34 held atoms of the slab's 157 (Si₂₉C₂₀H₄₄O₆₄), in a periodic cell of 12.05 by 12.04 Å at 91° (1.45 nm²) that is 30 Å high.", "dft": "Plane-wave PAW DFT, with a cutoff of 540 eV (around which the plane waves fade out), the Γ point alone, Gaussian smearing of 0.01 eV and a dipole correction. Each gas is one molecule in a box, at the same cutoff. Structures were converged on r²SCAN+rVV10's own forces, to 0.03 eV/Å unless a doubt says otherwise, by our optimiser, in which a learned potential only chooses the next point. Each energy is then a single point with a search for lower electronic states, magnetic ones included. The values in HSE06-D3(BJ), optB88-vdW, rev-vdW-DF2 and ωB97M-V are such single points on r²SCAN+rVV10's structures, and not those methods' own minima or saddles.", "search_for_poses": "The bound state is the lowest unreacted one that the searches for reactions met, so only places near the reacting sites were tried.", "search_for_reactions": "The sorts of reaction were chosen by rule, from the molecule's groups and the face's sites. Each was searched with the potential PET-MAD (PET-MAD-S 1.6, learned from r²SCAN without spin), with D3(BJ) added, from many docked starts at a few sites of each kind, by climbing from half-made bonds and by driving them. DFT followed the likeliest paths of the likeliest sorts, going by their tops and by how firmly their products are held. A product is its own path's, and a lower one may lie at another site. A saddle has a negative curvature in DFT, and was followed down on both sides. No barrier was searched for between the gas, the bound state and a path's own start. A lower path, or another reaction altogether, may exist.", "warnings": "The optimiser's points go through the program's interface for dynamics, which can warn of a trajectory's energy whenever the search jumps to an unrelated structure. A real change of electronic state at a given structure shows against its single point, and is then listed as a doubt.", "states": "All of these are r²SCAN+rVV10's, unless a key names another method. An atom's number is its place in the cell, and a bonded neighbour is any atom within about 1.3 times the sum of the covalent radii, which at a saddle can be a mere contact. Energies count from the surface before the step, with any arriving gas far away. An imaginary wavenumber is from DFT's curvature along a direction that the optimiser's model gave, so its size is a lower limit. A slab's gap and edges are those of the whole thin slab at its k-points, surface states and underside included, so they aren't the material's own. Where a molecule has no bound empty level, its LUMO is a state of its box. The dipole is the whole cell's, and is positive where its positive end is on top. Lists of vibrations hold the other atoms still, and so can give a smaller imaginary one. Positions are those of the molecule and the atoms that hold it, with the vacuum along +z."}, "known_errors": ["This method's transition states missed our check against measurements: r²SCAN+rVV10 put 18 of 19, mostly of small molecules on silicon and metals, lower against the gas than experiments do, and was off by 0.38 eV on average (76% of their mean size, or 3.7 decades in a rate at 250 °C), and rev-vdW-DF2 by 0.30 eV (59%). A second check judged r²SCAN+rVV10's mean errors by pass marks that we fixed beforehand. Its measurements are mostly of small molecules, and its desorptions mostly of weakly bound ones, near 200 K. The 55 free-energy barriers to desorption from metals were 22% off, mostly too high, which passes, but is no better than guessing one value for all (rev-vdW-DF2 was 30% off, mostly too low, and misses). Without Au and Ag r²SCAN+rVV10's error is 32%, which would miss. The 31 on bare oxides and graphite were 18% off, which passes (rev-vdW-DF2 was 29% off, and misses). The 20 prefactors of desorption were 1.5 decades off, mostly too high, which only just passes, but is no better than guessing one value for all. The 16 free-energy barriers to a first reaction on metals were 26% off, mostly too low, which misses (rev-vdW-DF2 was 26% off, mostly too low, and misses). The 14 free-energy barriers to a layer's decomposition on metals were 51% off, mostly too high, which misses, and is no better than guessing one value for all (rev-vdW-DF2 was 50% off, and misses). The worst was four times too high, in a perfect layer that left its fragments no free site, and 3 more layers gave no value. The 10 chances that a precursor reacts at a collision were 4.2 decades off, too high in 8, which misses, and is no better than guessing one value for all (rev-vdW-DF2 was 4.0 decades off, too high in 8, and misses). About half of those references are our estimates from the dose that saturates a face, whereas the calculation is for its best site. The 12 chances that H₂ or CH₄ reacts at a collision with a metal were 1.6 decades off, too high in 12, which passes (rev-vdW-DF2 was 1.0 decades off, too high in 10, and passes). The 43 full layers' densities were 27% off, which misses. On metals the outcome was right for 42 of 43 molecules that react on heating, and 18 of 27 that leave whole, which misses. Another 5 of its slowest cases hadn't ended. No rate was checked for a precursor of Mo, Ru or Hf, on a native oxide, or for any precursor on a layer.", "Outside the rates, energies are electronic ones, extrapolated to no smearing, with no zero-point, thermal or entropy terms and no spin–orbit coupling. They hold for this slab and coverage, and the slab's size wasn't varied for this case.", "The layer is one small, perfect patch, and its neighbours' rearranging adds noise to every energy. A molecule beside a gap, a step or an earlier loss may go much sooner. One that has made further bonds to the face or to its neighbours, which this layer leaves out, may go much later.", "These are calculated steps on ideal slabs, and no forecast of whether or where a film grows, even where the methods agree. A rule that we built on such steps called 22 of 50 published cases of selective deposition rightly (44%), where always saying “no selectivity” gets 25.", "The SiO₂ slab isn't in its lowest form. The values here count from the slab as it was prepared, unless they say otherwise."], "doubts": ["This is one patch of 1.5 nm² of one glass, whose sites differ from each other and from other patches'. It has strained small rings, and hollows about 5 Å deep.", "Some of these results are doubtful; see the notes after them."], "binding": {"value": {"quantity": "adsorption energy, which is negative where it binds. With its sign turned it's the barrier to desorption, if none lies in the way of adsorption", "eV": {"r²SCAN+rVV10": -0.11, "HSE06-D3(BJ)": -0.13, "optB88-vdW": -0.18, "rev-vdW-DF2": -0.13, "ωB97M-V": -0.13}, "agreement": "The slab's 5 methods with dispersion agree on the sign, and span 0.07 eV, or 64% of r²SCAN+rVV10's value."}, "held_by": "no bond or hydrogen bond, going by distances", "shortest_distances_Å": {"its H to the face's O": 2.7}, "states": {"the surface alone": {"bonded_neighbours_Å": {"O77": "Si74 1.61, Si69 1.61", "O132": "C130 1.21"}, "bader_charges_e": {"O77": -1.68, "O132": -1.23}, "gap_eV": {"r²SCAN+rVV10": 5.17, "HSE06-D3(BJ)": 6.57}, "band_edges_from_the_vacuum_eV": {"r²SCAN+rVV10": {"highest_filled": -6.32, "lowest_empty": -1.15}, "HSE06-D3(BJ)": {"highest_filled": -7.19, "lowest_empty": -0.63}}, "dipole_e_Å": 0.52}, "the free molecule": {"bonded_neighbours_Å": {"H158": "H159 0.74", "H159": "H158 0.74"}, "bader_charges_e": {"H158": 0.0, "H159": 0.0}, "homo_lumo_gap_eV": {"r²SCAN+rVV10": 10.91, "HSE06-D3(BJ)": 11.49}}, "the bound molecule": {"bonded_neighbours_Å": {"O77": "Si74 1.61, Si69 1.61", "O132": "C130 1.21", "H158": "H159 0.75", "H159": "H158 0.75"}, "bader_charges_e": {"O77": -1.68, "O132": -1.23, "H158": -0.01, "H159": 0.01, "sum over the atoms from the gas": 0.0}, "gap_eV": {"r²SCAN+rVV10": 5.18, "HSE06-D3(BJ)": 6.57}, "dipole_e_Å": 0.51}}, "vibrations": {"method": "r²SCAN+rVV10, harmonic, with imaginary wavenumbers written as negative", "moving_atoms": "H2", "zero_point_energy_less_the_reactants_eV": 0.06, "wavenumbers_per_cm": [4368, 280, 263, 194, 145, 91]}, "positions_Å": "Si69 6.11 -0.67 14.37; Si74 7.28 1.98 14.74; O77 6.11 0.89 14.79; C130 0.82 4.92 16.35; O132 1.69 5.00 15.51; H158 4.00 2.58 14.75; H159 3.56 3.18 14.79"}, "reactions": [{"sort": "the group's replacement by the co-reactant", "equation": "C₅H₉O₂* + H₂ → tBuCOOH + H*", "reacting_bonds": {"where_the_path's_search_began": "at a Si atom bonded to four O, for the first molecule that was tried", "bonds_to_form": ["H159–O148", "H158–Si74"], "bonds_to_break": ["H158–H159", "O147–Si74"]}, "outcome": "One saddle was found on the path.", "values": [{"quantity": "barrier, from the bound molecule to the highest saddle", "eV": {"r²SCAN+rVV10": 1.68, "HSE06-D3(BJ)": 1.69, "optB88-vdW": 1.72, "rev-vdW-DF2": 1.59, "ωB97M-V": 1.86}, "agreement": "The slab's 5 methods with dispersion span 0.27 eV, or 16% of r²SCAN+rVV10's value."}, {"quantity": "energy of the highest saddle, from the reactants apart", "eV": {"r²SCAN+rVV10": 1.57, "HSE06-D3(BJ)": 1.56, "optB88-vdW": 1.54, "rev-vdW-DF2": 1.46, "ωB97M-V": 1.73}, "agreement": "The slab's 5 methods with dispersion agree on the sign, and span 0.27 eV, or 17% of r²SCAN+rVV10's value."}, {"quantity": "reaction energy with all the products on the surface, from the reactants apart", "eV": {"HSE06-D3(BJ)": 0.53, "optB88-vdW": 0.61, "rev-vdW-DF2": 0.53, "ωB97M-V": 0.67}}, {"quantity": "reaction energy with the by-product in the gas, from the reactants apart"}, {"quantity": "desorption energy of the by-product, which includes the surface's relaxation afterwards, with no barrier searched for", "eV": {"optB88-vdW": 0.75, "rev-vdW-DF2": 0.54, "ωB97M-V": 0.62}}], "states": [{"state": "the path's start", "is": "a minimum", "energy_eV": 0.09, "lengths_Å": {"H159–O148": 2.66, "H158–Si74": 3.61, "H158–H159": 0.74, "O147–Si74": 1.63}}, {"state": "the saddle", "is": "a saddle", "energy_eV": 1.57, "lengths_Å": {"H159–O148": 1.22, "H158–Si74": 1.66, "H158–H159": 0.97, "O147–Si74": 1.82}, "angles_deg": {"H158–H159–O148": 164, "H159–H158–Si74": 107, "O147–Si74–H158": 85}, "imaginary_wavenumber_per_cm": 692, "bonded_neighbours_Å": {"Si74": "O77 1.64, O63 1.67, O78 1.67, O147 1.82, H158 1.66", "O147": "C146 1.29, Si74 1.82", "O148": "H159 1.22, C146 1.26", "H158": "H159 0.97, Si74 1.66", "H159": "H158 0.97, O148 1.22"}, "bader_charges_e": {"Si74": 3.3, "O147": -1.37, "O148": -1.18, "H158": -0.54, "H159": 0.47}, "gap_eV": {"r²SCAN+rVV10": 5.01, "HSE06-D3(BJ)": 6.35}, "dipole_e_Å": 0.54}, {"state": "the path's end", "is": "a minimum", "lengths_Å": {"H159–O148": 0.98, "H158–Si74": 1.46, "H158–H159": 2.65, "O147–Si74": 3.12}, "bonded_neighbours_Å": {"Si74": "H158 1.46, O78 1.62, O77 1.64, O63 1.64", "O147": "C146 1.21", "O148": "H159 0.98, C146 1.34", "H158": "Si74 1.46", "H159": "O148 0.98"}, "bader_charges_e": {"Si74": 3.23, "O147": -1.25, "O148": -1.18, "H158": -0.69, "H159": 0.62}, "gap_eV": {"r²SCAN+rVV10": 5.24, "HSE06-D3(BJ)": 6.37}, "dipole_e_Å": 0.17}, {"state": "the surface after the step", "is": "a minimum", "lengths_Å": {"H158–Si74": 1.46}, "bonded_neighbours_Å": {"Si74": "H158 1.46, O77 1.62, O78 1.63, O63 1.64", "H158": "Si74 1.46"}, "bader_charges_e": {"Si74": 3.23}, "gap_eV": {"r²SCAN+rVV10": 5.52, "HSE06-D3(BJ)": 6.68}, "band_edges_from_the_vacuum_eV": {"r²SCAN+rVV10": {"highest_filled": -6.65, "lowest_empty": -1.13}, "HSE06-D3(BJ)": {"highest_filled": -7.53, "lowest_empty": -0.85}}, "dipole_e_Å": 0.13}, {"state": "the leaving gas", "is": "a molecule of C₅H₁₀O₂", "lengths_Å": {"H159–O148": 0.97}, "bonded_neighbours_Å": {"O147": "C146 1.20", "O148": "H159 0.97, C146 1.36", "H159": "O148 0.97"}, "bader_charges_e": {"O147": -1.23, "O148": -1.15}, "homo_lumo_gap_eV": {"r²SCAN+rVV10": 5.91, "HSE06-D3(BJ)": 7.02}}], "vibrations_at_its_top": {"method": "r²SCAN+rVV10, harmonic, with imaginary wavenumbers written as negative", "moving_atoms": "C5H11O3Si", "zero_point_energy_less_the_reactants_eV": 0.16, "wavenumbers_per_cm": [3142, 3117, 3115, 3108, 3105, 3096, 3033, 3029, 3020, 2042, 1758, 1578, 1525, 1493, 1491, 1484, 1478, 1465, 1458, 1407, 1384, 1378, 1358, 1250, 1243, 1217, 1190, 1049, 1040, 979, 966, 952, 945, 904, 821, 790, 757, 718, 620, 590, 574, 516, 460, 381, 373, 366, 324, 315, 299, 276, 270, 220, 205, 177, 135, 92, 71, 62, 39, -689]}, "positions_Å": {"the saddle": "O63 7.00 2.85 13.36; Si74 7.19 2.17 14.87; O77 6.10 0.95 14.96; O78 8.60 1.31 14.67; C142 8.38 2.79 19.33; C143 7.04 2.16 18.95; C144 5.94 2.62 19.91; C145 7.15 0.62 18.96; C146 6.69 2.53 17.53; O147 7.59 2.31 16.63; O148 5.55 2.98 17.24; H149 8.31 3.88 19.32; H150 9.16 2.49 18.63; H151 8.67 2.46 20.33; H152 6.20 2.30 20.92; H153 5.85 3.70 19.91; H154 4.98 2.19 19.64; H155 7.91 0.28 18.25; H156 7.42 0.29 19.96; H157 6.20 0.16 18.68; H158 6.09 3.38 15.17; H159 5.71 3.21 16.05", "the surface after the step": "O63 7.00 2.83 13.43; Si74 7.29 2.00 14.82; O77 6.15 0.85 14.92; O78 8.69 1.17 14.81; H158 7.16 2.86 15.99"}}], "rates": {"about": "Rates are by transition-state theory, from each named method's energies on r²SCAN+rVV10's structures, with a value for each temperature. The spread is the range of the methods' logarithms. rev-vdW-DF2 and optB88-vdW are close kin, so their agreement shows little. Gases are ideal, with their translation, rigid rotation, symmetry number and spin. Calculated vibrations are r²SCAN+rVV10's harmonic ones, of the whole molecule and of the surface's light atoms that it engages. A small imaginary one counts as real, and any under 50 cm⁻¹ is raised to that. Every site is taken to cover 0.2 nm², to match the calculated one, to ignore its neighbours and to trap each molecule that strikes it while it's empty. Desorption follows from that by detailed balance. “At once” marks a constant over kT/h, about 10¹³ s⁻¹, where this theory fails and no spread is given. A reaction's rate is how fast an unreacted site is converted for good, if that were its only reaction. A layer's group that leaves as a molecule counts as lost only once it's in the gas. The rate includes the wait for a molecule, so it can't exceed the collisions, and methods that all reach that limit may still differ on the barrier. Tunnelling, other conformers and a weakly bound molecule's free gliding are left out, so the spread isn't the whole error. These are single steps on an ideal face, and not rates of growth.", "celsius": [150, 250, 350, 450], "gas_pressure_Pa": 10, "log10_collisions_with_a_site_per_second": [5.3, 5.2, 5.2, 5.1], "the_whole_molecule": {"vibrations": "calculated", "entropy_of_adsorption_J_per_mol_K_at_250_C_and_1_bar": -75, "desorption": {"log10_prefactor_per_second_at_250_C": 12.9, "log10_rate_constant_per_second": {"r²SCAN+rVV10": [12.7, 12.8, 12.8, 12.8], "rev-vdW-DF2": [12.5, 12.6, 12.6, 12.6], "optB88-vdW": [11.9, 12.1, 12.2, 12.3], "HSE06-D3(BJ)": [12.4, 12.5, 12.6, 12.6], "ωB97M-V": [12.4, 12.5, 12.6, 12.6], "spread": [0.8, 0.7, 0.6, 0.5]}}, "log10_share_of_sites_taken_if_it_did_not_react": {"r²SCAN+rVV10": [-7.5, -7.6, -7.6, -7.6], "rev-vdW-DF2": [-7.2, -7.4, -7.4, -7.5], "optB88-vdW": [-6.6, -6.9, -7.0, -7.1], "HSE06-D3(BJ)": [-7.2, -7.3, -7.4, -7.5], "ωB97M-V": [-7.2, -7.3, -7.4, -7.5], "spread": [0.9, 0.7, 0.6, 0.5]}}, "reactions": [{"equation": "C₅H₉O₂* + H₂ → tBuCOOH + H*", "vibrations": "calculated", "over_its_transition_state_from_the_bound_molecule": {"log10_prefactor_per_second_at_250_C": 10.1, "log10_rate_constant_per_second": {"r²SCAN+rVV10": [-10.1, -6.2, -3.6, -1.7], "rev-vdW-DF2": [-9.0, -5.3, -2.9, -1.1], "optB88-vdW": [-10.6, -6.6, -3.9, -2.0], "HSE06-D3(BJ)": [-10.2, -6.3, -3.7, -1.8], "ωB97M-V": [-12.2, -8.0, -5.1, -3.0], "spread": [3.2, 2.7, 1.9]}}, "log10_reverse_rate_constant_per_second": {"rev-vdW-DF2": [1.6, 3.4, 4.7, 5.6], "optB88-vdW": [1.5, 3.4, 4.6, 5.6], "HSE06-D3(BJ)": [0.4, 2.5, 3.9, 4.9], "ωB97M-V": [0.0, 3.6, 4.7]}, "desorption_of_its_by_product": {"log10_prefactor_per_second_at_250_C": 16.8, "log10_rate_constant_per_second": {"r²SCAN+rVV10": ["at once"], "rev-vdW-DF2": [11.6, 12.6, "at once", "at once"], "optB88-vdW": [9.1, 10.6, 11.6, 12.3], "HSE06-D3(BJ)": [11.0, 12.9, "at once"], "ωB97M-V": [10.6, 11.8, 12.6, 13.1]}}, "log10_chance_that_a_colliding_molecule_reacts_before_it_leaves": {"r²SCAN+rVV10": [-22.8, -19.0, -16.4, -14.5], "rev-vdW-DF2": [-21.4, -17.9, -15.5, -13.7], "optB88-vdW": [-22.4, -18.7, -16.1, -14.3], "HSE06-D3(BJ)": [-22.6, -18.8, -16.3, -14.4], "ωB97M-V": [-24.6, -20.5, -17.7, -15.6], "spread": [3.2, 2.6, 1.9]}, "log10_rate_per_site_per_second": {"r²SCAN+rVV10": [-17.5, -13.8, -11.2, -9.4], "rev-vdW-DF2": [-16.2, -12.7, -10.3, -8.6], "optB88-vdW": [-17.2, -13.5, -11.0, -9.2], "HSE06-D3(BJ)": [-17.3, -13.6, -11.1, -9.3], "ωB97M-V": [-19.4, -15.3, -12.5, -10.5], "spread": [3.2, 2.6, 1.9]}}]}, "notes_on_the_results": {"doubts": ["The layer is crowded, in that its weakest molecule gains 0.4 eV less than a lone one in r²SCAN+rVV10. Any one molecule's loss can relieve that, so a fast loss may only thin the layer."]}, "run_times": ["r²SCAN+rVV10 relaxation, with the learned potential PET-MAD choosing the steps, 5 runs (142 to 159 atoms): 46 to 227 s each on 16 vCPUs (AMD EPYC, Intel Xeon).", "r²SCAN+rVV10 single point, with a search for lower electronic states, 8 runs (142 to 159 atoms): 54 to 135 s each on 16 vCPUs (AMD EPYC).", "r²SCAN+rVV10 relaxation of a molecule in the DFT code, with the learned potential PET-MAD choosing the steps, 2 runs (2 to 17 atoms): 13 to 60 s each on 8 vCPUs (AMD EPYC, Intel Xeon).", "r²SCAN+rVV10 single point of a molecule in the DFT code, with a search for lower electronic states, 2 runs (2 to 17 atoms): 18 to 76 s each on 8 vCPUs (AMD EPYC, Intel Xeon).", "search for the step's paths with the learned potential PET-MAD and D3(BJ) (159 atoms): 5,859 s on 32 vCPUs (AMD EPYC).", "r²SCAN+rVV10 search for saddles and their ends in the DFT code, with the learned potential PET-MAD choosing the steps (159 atoms): 1,011 s on 16 vCPUs (AMD EPYC).", "anneals by molecular dynamics, and relaxations with a learned potential, and not DFT (142 atoms): 55 s on one shared H100.", "rev-vdW-DF2 single point of a molecule in the DFT code, with a search for lower electronic states, 2 runs (2 to 17 atoms): 10 to 20 s each on 8 vCPUs (AMD EPYC).", "optB88-vdW single point of a molecule in the DFT code, with a search for lower electronic states, 2 runs (2 to 17 atoms): 10 to 40 s each on 8 vCPUs (AMD EPYC, Intel Xeon).", "HSE06-D3(BJ) single point of a molecule in the DFT code, with a search for lower electronic states, 2 runs (2 to 17 atoms): 9 to 54 s each on 8 vCPUs (AMD EPYC, Intel Xeon).", "ωB97M-V single point of a molecule in the DFT code, with a search for lower electronic states, 2 runs (2 to 17 atoms): 25 to 135 s each on 8 vCPUs (AMD EPYC).", "rev-vdW-DF2 single point, with a search for lower electronic states (157 atoms): 51 s on 16 vCPUs (AMD EPYC).", "optB88-vdW single point, with a search for lower electronic states (157 atoms): 45 s on 16 vCPUs (AMD EPYC).", "HSE06-D3(BJ) single point, with a search for lower electronic states (157 atoms): 203 s on 16 vCPUs (AMD EPYC).", "ωB97M-V single point, with a search for lower electronic states (157 atoms): 616 s on 16 vCPUs (AMD EPYC).", "rev-vdW-DF2 single points on 4 structures in the DFT code, with a search for lower electronic states (159 atoms): 253 s on 16 vCPUs (Intel Xeon).", "optB88-vdW single points on 4 structures in the DFT code, with a search for lower electronic states (159 atoms): 274 s on 16 vCPUs (AMD EPYC).", "HSE06-D3(BJ) single points on 4 structures in the DFT code, with a search for lower electronic states (159 atoms): 1,741 s on 16 vCPUs (Intel Xeon).", "ωB97M-V single points on 4 structures in the DFT code, with a search for lower electronic states (159 atoms): 2,228 s on 16 vCPUs (AMD EPYC).", "r²SCAN+rVV10 force constants by finite differences in the DFT code, 12 runs (142 to 159 atoms): 114 to 2,055 s each on 16 vCPUs (AMD EPYC).", "r²SCAN+rVV10 force constants by finite differences in the DFT code, 2 runs (2 to 17 atoms): 25 to 1,043 s each on 8 vCPUs (AMD EPYC, Intel Xeon)."]}